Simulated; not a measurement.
{"formula": "ScAuAl", "space_group": "P-62c", "property": "Bader charges", "method": {"name": "r²SCAN, with Bader's analysis of the density", "program": "our DFT code", "known_error": "In our tests on over 100 crystals, our DFT code's and VASP's mean charges of an element differed by 0.01 e in the median, and by about 0.3 e at most, in perchlorates, where our DFT code's match a calculation with all the electrons."}, "notes": ["Sites are numbered by element in the order of the structure's list, and are given only where an element's atoms differ by 0.05 e or more.", "A Bader charge is not an oxidation state: in a salt it's usually smaller, and in an alloy it also counts how the atoms share the space.", "Our own script averages the atoms' charges, and gives any maximum of the density on a bond between two like atoms of a non-metal or metalloid to those atoms.", "Electrons between the atoms, as in an electride, count as an atom's unless the density has a maximum there.", "The values leave out spin–orbit coupling."], "values": {"mean_charges_e": {"Sc": 1.63, "Au": -2.91, "Al": 1.28}, "charges_of_unlike_sites_e": {"Au1": -3.29, "Au2": -2.72}, "mean_basin_volumes_Å3": {"Sc": 11.2, "Au": 33.0, "Al": 11.0}}, "structure": {"cell": {"a": 7.204, "c": 7.366}, "sites": [["Sc", "6h", 0.0132, 0.4111, 0.25], ["Au", "2b", 0, 0, 0.25], ["Au", "4f", "1/3", "2/3", 0.5185], ["Al", "6g", 0.7408, 0, 0]], "relaxed_in": "r²SCAN", "starting_structure": "a calculated one from the Materials Project"}, "ground_state": {"method": "r²SCAN", "program": "our DFT code", "energy_above_hull_meV_per_atom": 0, "magnetic_order": "none"}, "run_times": {"this_property": ["Our DFT code, r²SCAN single point with Bader charges (18 atoms, 7×7×7 k-mesh): 64 s on 4 vCPUs (AMD EPYC)."]}}